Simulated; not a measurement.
{"formula": "Ti2Co3Al", "space_group": "Cmmm", "property": "magnetic ground state among collinear orders", "method": {"name": "r²SCAN", "program": "dft", "known_error": "On metals of V to Ni other than oxides and halides in our tests, it told rightly whether a magnet has a net moment or is an antiferromagnet in 82 of 96, made strong magnets' net moments 14% too large on average, and gave moments to 13 of 22 that have no magnetic order. Its competing phases and elements may have used any of our builds. Put on one zero, their energies agreed within 0.13 meV per atom in nine of ten, but about one magnetic run in fifty ended in another state."}, "notes": ["The moments are spins alone, and a site's is that within a sphere whose radius is about 0.4 of its atom's shortest bond.", "A label such as Co1 counts that element's sites, in the structure's order.", "The polarisation is averaged over about 0.1 eV.", "Moments that are too large can reverse the polarisation's sign, as they do in iron.", "r²SCAN puts the magnetic metals Cr, Fe and Co too low in energy beside many of their compounds, so one that has been made can seem unstable, most of all where that element is among its competing phases.", "In our tests r²SCAN made most magnetic metals' net moments too large, a few by over half. A weak moment can be several times too large, and even a large one may not be real."], "caution": "Some of these results are doubtful; see the notes after them.", "structure": {"cell": {"a": 4.149, "b": 12.444, "c": 2.95}, "sites": [["Ti", "4i", 0, 0.3371, 0], ["Co", "2c", 0.5, 0, 0.5], ["Co", "4j", 0, 0.1696, 0.5], ["Al", "2a", 0, 0, 0]], "relaxed_in": "r²SCAN", "starting_structure": "a calculated one from the Alexandria database"}, "values": {"magnetic_order": "ferromagnetic", "kind_of_order_is_decided_in_this_method": true, "net_moment_μB_per_formula_unit": 2.0, "magnetisation_T": 0.31, "site_moments_μB": {"Ti": -0.33, "Co1": 1.01, "Co2": 1.18, "Al": -0.03}, "spin_polarisation_at_fermi_level_percent": 97, "list_of_orders": [{"order": "parallel spins", "energy_meV_per_magnetic_atom": 0}, {"order": "spins opposed in all of the Co2–Co2 pairs at 2.88 Å, none of the Co1–Co1 pairs at 2.95 Å and all of the Co1–Co2 pairs at 4.11 Å", "energy_meV_per_magnetic_atom": 41}, {"order": "spins opposed in none of the Co2–Co2 pairs at 2.88 Å, all of the Co1–Co1 pairs at 2.95 Å and none of the Co1–Co2 pairs at 4.11 Å", "energy_meV_per_magnetic_atom": 52}]}, "ground_state": {"method": "r²SCAN", "program": "dft", "energy_above_hull_meV_per_atom": 52}, "notes_on_the_results": {"notes": ["By their coarse meshes of k-points, the list's energies can be several meV off.", "The opposed moments on Ti are too small to count in the order's name, and over 0.5 μB they would make it ferrimagnetic.", "This is the lowest state found from 16 collinear starts. The list's distances and energies, per Co, are from rougher runs with fewer k-points, on the structure relaxed from parallel spins. With the two compared states relaxed and with the full k-points, the best other state of short period (spins opposed in none of the Co2–Co2 pairs at 2.88 Å, all of Co1–Co1 at 2.95 Å and none of Co1–Co2 at 4.11 Å) lies 46 meV per Co higher. An order that turns over less often, as with two layers up and two down, or unevenly, as with one spin in four, lies closer to parallel spins, at +41 meV per Co in the rougher runs, but isn't counted as the best other state. The list leaves out further states, from +75 up.", "The minority spin has a gap of 0.19 eV, with the Fermi level within 0.05 eV of its lower edge."]}}